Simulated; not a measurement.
{"formula": "Pd5CdAl4", "space_group": "P4/mmm", "property": "optical response and colour of a metal", "method": {"name": "r²SCAN", "program": "dft", "known_error": "In our tests on 21 metals, its reflectance near 633 nm missed the measured one by 4 percentage points in the median, but by 19 to 28 in copper, TiN and AuAl₂, and in an earlier test by 38 in VN."}, "notes": ["The spectrum is that of independent particles, without local fields or spin–orbit coupling. The free electrons' damping isn't calculated, but taken as 0.1 eV. The transitions between bands are smeared by 0.1 eV, and their lifetimes, which would smooth peaks and dips, are left out.", "A reflectance is a flat surface's at normal incidence, and the colour is that of its mirror reflection in daylight. They and ε are means over polarisations. The film is free-standing and has that mean ε, and the sunlight is AM1.5G. The sphere is far smaller than the wavelength, and a value for a range is a mean over photon energy. The dip is the lowest clear local minimum from 390 to 750 nm, and its place is only rough.", "The lowest plasmon is taken as the first energy at which ε₁ rises through zero with an ε₂ under 2, or under 5 if that zero is sharp. The strongest peak of energy loss can lie far higher. Over 8 eV ε₁ often grazes zero, so the plasmon can be many eV wide, and another zero could have counted. Its energy hasn't been tested against measurement."], "values": {"unscreened_plasma_energy_of_free_electrons_eV": 7.36, "least_unscreened_plasma_energy_over_polarisations_eV": 6.87, "polarisation_of_plasmon_and_onset": "none, as they are those of the mean ε", "lowest_plasmon_eV": 16.53, "interband_onset_eV": null, "reflectance_percent": {"450 nm": 22, "550 nm": 59, "633 nm": 80, "650 nm": 83}, "permittivity_at_633_nm": {"ε1": -8.7, "ε2": 3.5}, "dip_in_reflectance": {"wavelength_nm": 450, "reflectance_percent": 22}, "interband_ε2": {"0.5 eV": 45, "0.75 eV": 29, "1 eV": 11, "1.25 eV": 5.5, "1.5 eV": 3.4, "2 eV": 2.9, "3 eV": 6.9, "5 eV": 5.3}, "plasmonic_quality_−ε1/ε2_at_633_nm": 2.5, "colour_CIELAB": {"L*": 82, "a*": 6, "b*": 41, "C*": 41}, "sunlight_absorbed_by_an_opaque_piece_percent": 26, "daylight_through_a_10_nm_film_percent": 63, "width_of_hyperbolic_range_eV": 0.0, "absorption_of_a_small_sphere_in_water_um2_per_um3": {"400 to 700 nm": 35, "700 to 1350 nm": 1.7}, "mean_interband_ε2_from_800_to_2500_nm": 16}, "structure": {"cell": {"a": 3.04, "c": 15.976}, "sites": [["Pd", "1a", 0, 0, 0], ["Pd", "2g", 0, 0, 0.1915], ["Pd", "2g", 0, 0, 0.3784], ["Cd", "1d", 0.5, 0.5, 0.5], ["Al", "2h", 0.5, 0.5, 0.0961], ["Al", "2h", 0.5, 0.5, 0.2895]], "relaxed_in": "r²SCAN", "starting_structure": "a calculated one from the Alexandria database"}, "ground_state": {"method": "r²SCAN", "program": "dft", "energy_above_hull_meV_per_atom": 18, "magnetic_order": "none"}, "notes_on_the_results": {"notes": ["The free electrons' plasma energy is 7.36 eV (7.6 across c and 6.9 along c). The mean ε₁ first rises through zero at 2.60 eV, but with an ε₂ of 3.8 that is too damped to count as a plasmon. With such a loss a zero counts only if its width is under a fifth of its energy, and this one's width is 0.61 eV. The lowest zero that is sharp, or has little loss, is the plasmon at 16.53 eV. By axis, the lowest plasmons are: none under 8 eV (a zero at 2.58 eV is too damped) across c and 2.63 eV along c.", "Up to 8 eV, the mean ε₂ of the transitions between bands has a local peak of 9.3 at 3.6 eV. It is already over 1 at 0.3 eV, the lowest energy that is looked at, so no onset is given. A clear window, in which it stays under 1 just above the plasmon, is looked for only where the plasmon lies under 5 eV.", "Between 0.5 and 5 eV, a small sphere of it in water absorbs with its most prominent peak at 2.33 eV, where its cross-section for each volume is 65 μm² per μm³ and ε is −4.1 + 3.7i for the polarisation that absorbs most. The sphere's plasmon needs ε₁ near −3.5 and a small ε₂.", "From 5.54 eV to 6.06 eV, ε₁ is negative for one polarisation and positive for another, and that is the widest of several such stretches. But to count as hyperbolic it has to be larger in size than ε₂ in both, and no such range is 0.05 eV wide. Within that stretch it comes nearest at 5.68 eV, where ε is 0.30 + 6.2i across c and −0.21 + 5.5i along c."]}, "run_times": {"this_property": ["r²SCAN single point with independent-particle optics (10 atoms, 392 k-points, 135 bands, k·p interpolation between the k-points): 60 s on 4 vCPUs (AMD EPYC)."]}}